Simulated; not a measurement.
{"series": "one dangling bond's passivants (at H196, a dangling bond on O, backed by three Hf) in a stack of amorphous HfO₂ on monolayer WS₂, by the passivant", "what_changes": "the passivant", "about": "These values are gathered from the members' own records, and the series may have further members that aren't given here. A pair of members is compared in the methods that have both. The methods disagree on it if two put it in opposite orders, each by more than any stated margin, and it's otherwise too close to tell if one is within that margin. Signs are counted likewise. A percentage is null where the mean size is within the margin. Agreement between methods doesn't show that they're right.", "quantities": [{"quantity": "the energy that passivation takes up, in eV, with atoms exchanged with their elements and the Fermi level at mid-gap in monolayer WS₂", "methods_and_checks": ["Plane-wave PAW DFT, with waves that fade out about a cutoff of 510 eV and end at 561, the one k-point (¼, ¼, ¼) and 0.01 eV of Gaussian smearing. The meta-GGA r²SCAN and the screened hybrid HSE06 each relaxed all the atoms, at a fixed lattice. In this stack r²SCAN has rVV10 and HSE06 has D3(BJ), and the others have no dispersion. In the model that corrects for periodic images, the sheet has its bulk crystal's permittivities over one layer's spacing, and a further 0.6 Å of vacuum, with smoothed edges, parts it from the insulator on each side. That width was fitted to the far atoms' potentials in 58 charged states of such stacks with glasses, and in five with h-BN. The learned potential PET-MAD proposed the forms. Each defect is in its lowest held charge, and a group such as OH is whole unless a note says otherwise. A layer's band edges are calculated apart, in the same functional on a k-mesh, and lined up by the potential at its inner atoms. They are the bulk material's, and lack a thin layer's confinement, though a monolayer's are those of the lone sheet. A crystal's have r²SCAN's shift from spin–orbit coupling, which nothing else has, and a glass's lie in the tails of its bands. Against 10 measured activation energies of H₂'s reaction with dangling bonds and of the H's loss, with zero-point terms, HSE06 was 0.35 eV off on average (16% of their size). That missed our marks, but beat predicting no change between like cases. The others' mean misses were: HISS 0.36 eV (17%), r²SCAN 0.39 eV (18%). At the Si and Ge of a channel, its barriers counted from H₂ in the gas were on average 0.33 eV too low (21%), and its energies to free an H atom 0.48 eV too high (18%). Some of the measured barriers count from H₂ dissolved in the oxide, which could move that first error by 0.1 eV (6%) either way. Those are all in Si, SiGe, SiC or SiO₂, and no other material's, passivant's or step's energy was checked. r²SCAN's anharmonic X–H stretches were on average 2.6% from 12 measured ones, some of them on free surfaces. That failed our check, as it did no better between like cases than predicting no change. Against 10 measured levels of dangling bonds at Si and SiC under SiO₂, HSE06 was 0.58 eV off on average (28% of the gap). That failed our check, as it did no better between like cases than predicting no change. On Si its +1/0 levels were on average 0.31 eV too low (28%), and its 0/−1 levels 0.13 eV too high (12%). On SiC those of a C adatom over a second-layer C, which may not be the measured centre, were 2.01 eV too high (62%). Against 46 measured levels of main-group defects in bulk crystals, placed in the middle of such stacks' channels, HSE06 gave a value for 43, and was 0.13 eV off on average (7% of the gap). That missed our marks, but beat predicting no change between like cases. Against 24 measured levels of transition metals placed likewise, HSE06 was 0.18 eV off on average (13% of the gap). That passed our check. Against 9 measured levels in insulators, which are less surely assigned, HSE06 gave a value for 7, and was 0.54 eV off on average (8% of the insulator's calculated gap), mostly too low. That missed our marks, but beat predicting no change between like cases. Against 36 measured valence offsets at insulators, HSE06 was 0.73 eV off on average (36% of their size), mostly too low. That missed our marks, but beat predicting no change between like cases. HSE06's isotropic hyperfine couplings were a median of 22% from 9 measured ones. That missed our marks, but beat predicting no change between like cases."], "members": [{"member": "Cl in place of the O", "note": "At mid-gap HSE06 has the charge −1 when bare, and 0 with the passivant. Bare: In HSE06's charge +1 every held start rebonded, so that the defect left the site at which it was made, or spread into the glass. A level to a charge that stayed includes that rearrangement, which needn't be undone when the carrier returns.", "HSE06": -0.11, "HISS": 0.2, "r²SCAN": 0.29}, {"member": "F in place of the O", "note": "At mid-gap HSE06 has the charge −1 when bare, and 0 with the passivant. Bare: In HSE06's charge +1 every held start rebonded, so that the defect left the site at which it was made, or spread into the glass. A level to a charge that stayed includes that rearrangement, which needn't be undone when the carrier returns.", "HSE06": -2.49, "HISS": -2.71, "r²SCAN": -2.34}, {"member": "H", "note": "At mid-gap HSE06 has the charge −1 when bare, and 0 with the passivant. Bare: In HSE06's charge +1 every held start rebonded, so that the defect left the site at which it was made, or spread into the glass. A level to a charge that stayed includes that rearrangement, which needn't be undone when the carrier returns.", "HSE06": -1.63, "HISS": -1.7, "r²SCAN": -1.38}], "agreement": {"margin": 0.05, "all methods": {"on_each_member's_sign": {"agree": 2, "disagree": 1}, "on_each_pair's_order": {"agree": 3, "disagree": 0}}, "HISS against HSE06": {"on_each_member's_sign": {"agree": 2, "disagree": 1}, "on_each_pair's_order": {"agree": 3, "disagree": 0}, "mean_difference": 0.00667, "mean_absolute_difference_as_percent_of_the_mean_size": 14.2, "mean_absolute_difference_in_changes_between_members_as_percent_of_their_mean_size": 22.3}, "r²SCAN against HSE06": {"on_each_member's_sign": {"agree": 2, "disagree": 1}, "on_each_pair's_order": {"agree": 3, "disagree": 0}, "mean_difference": 0.267, "mean_absolute_difference_as_percent_of_the_mean_size": 18.9, "mean_absolute_difference_in_changes_between_members_as_percent_of_their_mean_size": 10.5}}}]}